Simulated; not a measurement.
{"formula": "VO(PO4)", "space_group": "P4/n", "property": "spin–orbit splittings at the band edges", "method": {"name": "r²SCAN with spin–orbit coupling", "program": "dft", "known_error": "In our tests on 11 semiconductors with no atom heavier than tellurium, r²SCAN's split-off energies were typically 5% under the measured ones (in Carrier and Wei, arXiv:cond-mat/0403409), while its gaps are usually too narrow, and its spin splittings have had only one test against measurement (Sakano et al., arXiv:1205.3005)."}, "notes": ["The bands, and so the gap, were made self-consistent with spin–orbit coupling, with no atom moved.", "The crystal has an inversion, which with time reversal keeps every level twofold, so no band's spins are split.", "Coordinates of k are in the reciprocal axes of the conventional cell.", "The remaining notes are on the crystal's structure and ground state.", "In our tests on thirteen oxides of pentavalent V, the gap in r²SCAN was from 13% narrower than the measured one to 30% wider, and more often wider."], "values": {"r²SCAN_gap_without_the_coupling_eV": 2.34, "r²SCAN_gap_with_the_coupling_eV": 2.34, "valence_top_at": "near k = (0.08, 0.42, 0.5)", "conduction_bottom_at": "Z", "valence_spin_splitting_meV": 0, "valence_spin_splitting_coefficient_α_eV_Å": 0, "conduction_spin_splitting_meV": 0, "conduction_spin_splitting_coefficient_α_eV_Å": 0}, "structure": {"origin_choice": 2, "cell": {"a": 6.006, "c": 4.243}, "sites": [["V", "2c", 0.25, 0.25, 0.2958], ["P", "2a", 0.25, 0.75, 0], ["O", "2c", 0.25, 0.25, 0.6671], ["O", "8g", 0.05, 0.6961, 0.7903]], "relaxed_in": "r²SCAN+rVV10", "starting_structure": "a calculated one from the Materials Project"}, "ground_state": {"method": "r²SCAN+rVV10", "program": "dft", "energy_above_hull_meV_per_atom": 0, "magnetic_order": "none"}, "notes_on_the_results": {"notes": ["Without the coupling, neither edge is a threefold level that lies clear of the other bands, so no split-off energy is given.", "The remaining notes are on the crystal's structure and ground state.", "The crystal's relaxation began in space group P-1 with 14 atoms in the primitive cell, and ended within 0.03 Å of the higher symmetry of space group P4/n."]}, "run_times": {"this_property": ["r²SCAN single point, 2 runs (14 atoms): 5 s (216 k-points) and 6 s (54 k-points) on 4 vCPUs.", "r²SCAN single point with band energies, 3 runs (14 atoms, 54 k-points): from 6 s (bands at 18 k-points) to 12 s (bands at 68 k-points) on 4 vCPUs (Intel Xeon), summing to 28 s.", "r²SCAN+SOC single point with band energies (14 atoms, 54 k-points, with a search for the band edges over many further k-points): 6 s on 16 vCPUs (AMD EPYC).", "Together these used 4.2 vCPU-minutes."]}}